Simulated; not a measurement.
{"material": "amorphous Ge₄₂As₁₇Sb₁₀Te₃₁", "family": "selector and phase-change alloys", "design": {"base": "Ge", "second": "As", "second_percent": 17, "third": "Sb", "third_percent": 10, "fourth": "Te", "fourth_percent": 31}, "nominal_atomic_percent": {"As": 17.0, "Ge": 42.0, "Sb": 10.0, "Te": 31.0}, "method": "A learned potential (a NEP) cooled 6 melts of about 100 atoms (starting temperature 1200 K) at 0.7 K/ps, under 0.3 GPa, and another, PET-MAD, annealed them. r²SCAN+rVV10 then relaxed each glass's atoms and volume at 0 K. The melts were cooled under a load, which was chosen to bring six trial glasses near their measured densities. So fast a quench leaves more disorder than a real glass has, and the composition may really crystallise or unmix. The cells were relaxed in r²SCAN+rVV10 at one k-point, without spin, first by VASP and then more tightly by our DFT code, which moved a cell's atoms by up to 0.54 Å. The density, the neighbours, the spectrum and HSE06's levels are our DFT code's, of the cells as it left them. The moduli, the formation energy and any dielectric constant are VASP's, of the cells as VASP had left them. A cell counts as relaxed if no force is over 0.15 eV/Å. A learned potential proposes how the ions follow a strain or a field, and directions in which it slides are pinned. That can leave one cell's modulus a fifth too high. The moduli are Voigt's averages, an upper bound. Neighbours are counted within 0.4 Å of the sum of their covalent radii but not across four-membered rings, and their means are over the atoms. The mean bond length averages each kind of bond's median. The formation energy is from the elements' crystals and molecules, whose runs had their own cutoff and k-meshes, with no correction. The electrons' responses are plain r²SCAN's. The spectrum is our DFT code's, of independent electrons on a 2×2×2 mesh, with the empty bands raised by HSE06's shift. Tauc's line is fitted where α is 100,000 to 400,000 per cm. The index is at 1550 nm, from that spectrum alone. The index leaves out the defects' absorption, below the Tauc gap or under 0.25 eV in r²SCAN. A nearly gapless cell's index can be a fifth from the others'. In plain r²SCAN the mean gap of the cells is 0.41 eV at Γ, but 0.19 eV on the spectrum's mesh, so a gap at Γ can overstate a cell's band gap.", "check_against_measurements": {"summary": "Against measurements on chalcogenide films and glasses, this method's mean error, and its root-mean-square error in a change, were: density 3% low and 4% (32 cases, and 1 with no value); Young's modulus 14% low and 20% (32 cases); index 7% high and 11% (18 cases); dielectric constant κ 4% high and 24% (8 cases, and 2 with no value); Tauc gap 22% low and 29% (27 cases). Over amorphous materials of all sorts, they were 1% high and 2% for 50 bond lengths, and 1% high and 13% for 53 coordination numbers. Between like materials the Tauc gap did no better than predicting no change. There were too few cases to judge dielectric constant κ. No formation energy or thermal conductivity was compared. The check didn't have our DFT code's relaxation, spectra and levels, so the errors with those are untested.", "properties": {"density": {"bar": "met", "least_change_taken_as_resolved": "10%"}, "Young's modulus": {"bar": "missed, with an error in a change of 20%, against a bar of 13% and 44% for predicting no change", "least_change_taken_as_resolved": "22%"}, "refractive index": {"bar": "missed, with an error in a change of 11%, against a bar of 3.5% and 22% for predicting no change", "least_change_taken_as_resolved": "13%"}, "mean bond length": {"bar": "missed, with an error in a change of 2.7% among films, against a bar of 2% and 22% for predicting no change", "least_change_taken_as_resolved": "4%"}, "mean coordination number": {"bar": "missed, with an error in a change of 13% (15% among films), against a bar of 10% and 69% for predicting no change", "least_change_taken_as_resolved": "17%"}}, "failed": {"Tauc gap, between like materials": "an error in a change of 29%, against a bar of 9% and 24% for predicting no change"}}, "density_g_per_cm3": {"mean": 5.47, "standard_error": 0.031, "cells": 6}, "youngs_modulus_gpa": null, "refractive_index": {"mean": 4.91, "standard_error": 0.116, "cells": 6}, "tauc_gap_ev": {"mean": 0.349, "standard_error": 0.064, "cells": 6}, "mean_coordination": {"mean": 3.16, "standard_error": 0.01, "cells": 6}, "mean_bond_length_angstrom": {"mean": 2.619, "standard_error": 0.003, "cells": 6}, "formation_energy_ev_per_atom": {"mean": 0.089, "standard_error": 0.004, "cells": 6}, "reuss_lower_bound_on_youngs_modulus_gpa": null, "neighbours": {"As": {"As": {"number": 0.471, "median_distance_angstrom": 2.464}, "Ge": {"number": 2.118, "median_distance_angstrom": 2.486}, "Sb": {"number": 0.422, "median_distance_angstrom": 2.705}, "Te": {"number": 0.127, "median_distance_angstrom": 2.65}}, "Ge": {"As": {"number": 0.857, "median_distance_angstrom": 2.486}, "Ge": {"number": 1.19, "median_distance_angstrom": 2.503}, "Sb": {"number": 0.313, "median_distance_angstrom": 2.713}, "Te": {"number": 1.421, "median_distance_angstrom": 2.677}}, "Sb": {"As": {"number": 0.717, "median_distance_angstrom": 2.705}, "Ge": {"number": 1.317, "median_distance_angstrom": 2.713}, "Sb": {"number": 0.167, "median_distance_angstrom": 2.884}, "Te": {"number": 0.983, "median_distance_angstrom": 2.89}}, "Te": {"As": {"number": 0.07, "median_distance_angstrom": 2.65}, "Ge": {"number": 1.925, "median_distance_angstrom": 2.677}, "Sb": {"number": 0.317, "median_distance_angstrom": 2.89}}}, "spectrum": {"note": "Near and below the gap it includes the defect states that so fast a quench leaves. There one cell's transition can dominate, and so coarse a mesh can exaggerate it. Points that those lowest transitions dominate are left out.", "photon_energy_ev": [0.8, 1.3, 1.8, 2.3, 2.8, 3.3], "epsilon_2": [10.087, 12.969, 15.644, 16.946, 17.646, 17.507]}, "each_cells_hse06_gap_between_levels_at_gamma_ev": [0.583, 0.708, 0.442, 0.668, 0.487, 0.676], "hse06_shift_of_the_spectrum_ev": 0.245, "each_cells_refractive_index": [5.381, 4.982, 4.572, 4.911, 4.742, 4.916], "static_dielectric_constant": null, "notes_on_the_results": {"why_null": "Values of youngs_modulus_gpa and reuss_lower_bound_on_youngs_modulus_gpa that aren't known to be sound are left out.", "remarks": ["Cell 1 gave no response to a field. As VASP had left it, its ε∞ was very uneven or far too large, as a level in the gap can make it, and is left out.", "Cell 3 gave no response to a field. As VASP had left it, its gap in r²SCAN is under 0.25 eV, which is too narrow for a finite field.", "Cell 4 gave no response to a field. As VASP had left it, its gap in r²SCAN is under 0.25 eV on the spectrum's finer mesh, which is too narrow for a finite field, and its response is left out.", "HSE06's highest filled and lowest empty levels at Γ may be a defect's.", "HSE06's shift is how much further apart it puts the six levels on each side of the gap, on average, than r²SCAN does.", "Tauc's line is fitted to the cells' mean r²SCAN spectrum of independent electrons, raised by HSE06's shift, where α is 100,000 to 400,000 cm⁻¹.", "The cells that have a spectrum have a mean density of 5.470 g/cm³.", "These cells' mean spectrum absorbs at the index's wavelength (α is about 80,000 cm⁻¹), so that figure is the real part."]}, "run_times": ["melt and quench on a learned NEP in LAMMPS, and an anneal on PET-MAD-S 1.6, 6 runs (97 to 103 atoms): 799 to 1,281 s each on 4 vCPUs (AMD EPYC, Intel Xeon).", "r²SCAN+rVV10 relaxation in our DFT code, 6 runs (97 to 103 atoms): 90 to 241 s each on 8 vCPUs (AMD EPYC).", "r²SCAN optical spectrum and HSE06 levels in our DFT code, 6 runs (97 to 103 atoms): 103 to 345 s each on 16 vCPUs (AMD EPYC)."]}